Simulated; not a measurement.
{"material": "ZrO2 with La on 6.25% of the cation sites and Ta on 6.25% of the cation sites, stress-free", "series": ["Fluorite oxides with 2 La on cation sites and 2 Ta on cation sites, in a cell of 32 formula units, stress-free: the host changes", "ZrO2 with 2 X on cation sites and 2 Ta on cation sites, in a cell of 32 formula units, stress-free: the element X changes", "ZrO2 with 2 La on cation sites and 2 X on cation sites, in a cell of 32 formula units, stress-free: the element X changes", "ZrO2 with n La on cation sites and n Ta on cation sites, in a cell of 32 formula units, stress-free: the number n changes"], "method": "Plane-wave PAW DFT in our DFT code, with static nuclei, in a neutral periodic cell of 32 formula units, Zr28La2Ta2O64. Structures were searched with the learned potential PET-MAD, which also proposed the steps, and relaxed on r²SCAN+rVV10's forces at the k-point (¼, ¼, ¼). Values in r²SCAN, PBEsol and LDA are each relaxed again in that functional, on its own lattice, and HSE06's are single points on the r²SCAN+rVV10 structures. Energies, gaps and charges are taken on four k-points that include Γ, after a search for lower electronic states, which also tries spin in the main method, and in the others if the gap is narrow. A gap is between the last filled and the first empty level there, a defect's included. The smooth cutoff is centred at 570 eV, or 510 eV in HSE06. The cell's edges are free and its angles held. The polar phase's long axis is a, its polar and spacer layers alternate along b, and its polar axis is c. Space groups are those of the pure oxides. The starting state was tested for a plateau by relaxing its atoms further, towards 0.001 eV/Å, and then its cell if they moved, and any fall of over 0.5 meV per formula unit was kept. The reversed states and any minimum on a route weren't tested so. The cations are in one fixed quasi-random arrangement. Coordinations are Hoppe's effective ones, with their weighted bond lengths. The dopants' and vacancies' sites aren't searched again in the reversed state, so it can differ in energy. Uniform reversal is a climbing elastic band on which the rows of anions along c are held in step, as is the ions' net shift along a and b. The atoms are otherwise free. A barrier is its top over the starting state. That top wasn't tested for a second unstable direction, so a lower way may lie beside it. The polarisation is half the charge that a reversal moves along c, by Berry phases. Those phases, and the images' and the reversed state's energies, are at (¼, ¼, ¼). The steepest slope is the field along c at which the band's own path would run downhill throughout. Nothing is relaxed in a field, so it only estimates the intrinsic coercive field. Real films switch by nuclei and moving walls, at lower fields. The free path holds no atoms, and its barrier depends on the cell's size. It was searched with PET-MAD, on which its way between the saddles rests. The other methods have only the saddle that is highest in the main one.", "known_errors": ["The checks against measurements give mean differences, for r²SCAN+rVV10 unless another method is named. Our marks were set beforehand. A value's is in brackets, and changes between compositions or stresses have to be within 50% of their size, with 80% going the right way.", "The polarisation by the tetragonal route, against spontaneous ones inferred from Y-doped HfO2 films: 12% off on 3 values (mark 20%). This met our marks.", "That polarisation, against √3 times the remanent one of (111) HfO2 films with Ce, Y or Zr: 2.1 times as large on 5 values (mark 20%); the changes are 46% off; 2 of 2 go the right way. This missed our marks. A remanent value counts only the part of a film that is polar and switches.", "The steepest slope of a uniform reversal's energy against its polarisation, on the route where it's least, against the coercive fields along c of (111) HfO2 films with Ce, Y or Zr: 7.7 times as large on 5 values (mark 50%). This missed our marks. Films switch by nuclei and moving walls.", "Barriers have no measured values. Other dopants weren't checked, nor the effects of vacancies or strain.", "VASP's r²SCAN+rVV10 differs by 4% on 22 barriers (of 74 meV per formula unit on average).", "In undoped crystals, on 24 barriers (of 106 meV per formula unit on average), the differences from the RPA are 5% for r²SCAN+rVV10, 7% for r²SCAN, 5% for PBEsol, 9% for LDA and 12% for HSE06.", "The free path is searched twice, the second time harder, and the lower sound one is kept. ", "Our DFT code warns that the Berry phases' mesh is coarse, but 2×2×4 k-points changed 15 polarisations by 0.3% at most.", "Another quasi-random arrangement of the dopants changed 48 uniform barriers by 11% on average, and 37 meV per formula unit at most."], "doubts": ["Some of these results are doubtful; see the notes after them."], "starting_state": {"r²SCAN+rVV10": {"a_b_c_A": [5.29, 5.097, 5.114], "volume_per_cation_site_A3": 34.48, "by_element": {"La": {"coordination": 6.8, "bond_A": 2.374, "bader_charge_e": 2.15}, "Zr": {"coordination": 6.7, "bond_A": 2.148, "bader_charge_e": 2.69}, "Ta": {"coordination": 6.4, "bond_A": 2.043, "bader_charge_e": 3.03}, "O": {"coordination": 3.3, "bond_A": 2.144, "bader_charge_e": -1.34}}, "mean_anion_shifts_from_fluorite_A": {"tetragonal_along_a": 0.355, "polar_along_c": 0.281, "antipolar_along_c": 0.273}}, "gap_eV": {"r²SCAN+rVV10": 4.11, "HSE06": 5.22}}, "uniform_reversal": {"by the tetragonal structure": {"motion": "The threefold oxygens go back through their fluorite sites, and the same layers end polar.", "barrier_meV_per_formula_unit": {"r²SCAN+rVV10": 28.8, "r²SCAN": 26.5, "PBEsol": 28.4, "HSE06": 27.3}, "polarisation_uC_per_cm2": {"r²SCAN+rVV10": 51.3, "r²SCAN": 48.9, "PBEsol": 51.9, "LDA": 53.9}, "steepest_slope_as_a_field_there_and_back_MV_per_cm": {"r²SCAN+rVV10": [8.0, 8.4], "r²SCAN": [7.0, 7.6], "PBEsol": [8.5, 8.4], "LDA": [8.0, 8.2]}, "reversed_state's_energy_meV_per_formula_unit": {"r²SCAN+rVV10": -6.3, "r²SCAN": -6.4, "PBEsol": -6.0, "LDA": -6.1}, "r²SCAN+rVV10": {"band": "It began as a straight one by the undistorted tetragonal structure, since a band by way of the relaxed tetragonal minimum was higher.", "anions'_mean_travel_against_the_cations_A": 0.559, "effective_charge_of_an_anion_over_that_travel_e": -1.97, "images": {"charge_switched_uC_per_cm2": [0.0, 6.8, 13.6, 20.5, 26.5, 38.8, 51.8, 64.3, 75.4, 82.0, 89.0, 95.7, 102.5], "energy_meV_per_formula_unit": [0.0, 5.1, 16.2, 25.9, 28.7, 20.9, 12.6, 18.4, 24.2, 21.1, 10.7, -0.9, -6.3], "largest_force_left_eV_per_A": 0.04}}, "top": {"r²SCAN+rVV10": {"a_b_c_A": [5.281, 5.122, 5.118], "volume_per_cation_site_A3": 34.61, "by_element": {"La": {"coordination": 7.5, "bond_A": 2.4, "bader_charge_e": 2.15}, "Zr": {"coordination": 6.3, "bond_A": 2.138, "bader_charge_e": 2.69}, "Ta": {"coordination": 5.1, "bond_A": 1.975, "bader_charge_e": 3.01}, "O": {"coordination": 3.1, "bond_A": 2.134, "bader_charge_e": -1.34}}, "mean_anion_shifts_from_fluorite_A": {"tetragonal_along_a": 0.31, "polar_along_c": 0.128, "antipolar_along_c": 0.101}}, "gap_eV": {"r²SCAN+rVV10": 4.32, "HSE06": 5.46}}}, "with the layers changing roles": {"motion": "The spacer layers turn polar as the polar ones turn into spacers. Halfway is the Pbcn structure, or the tetragonal one where the antipolar shift vanishes.", "barrier_meV_per_formula_unit": {"r²SCAN+rVV10": 28.9, "r²SCAN": 26.7, "PBEsol": 28.5, "LDA": 26.9, "HSE06": 27.3}, "polarisation_uC_per_cm2": {"r²SCAN+rVV10": 51.9, "r²SCAN": 49.6, "PBEsol": 52.4, "LDA": 54.5}, "steepest_slope_as_a_field_there_and_back_MV_per_cm": {"r²SCAN+rVV10": [7.8, 8.9], "r²SCAN": [6.9, 8.3], "PBEsol": [8.0, 9.0], "LDA": [7.8, 9.0]}, "reversed_state's_energy_meV_per_formula_unit": {"r²SCAN+rVV10": -3.6, "r²SCAN": -3.5, "PBEsol": -3.2, "LDA": -3.0}, "antipolar_shift_near_halfway_A": {"r²SCAN+rVV10": 0.02, "r²SCAN": 0.03, "PBEsol": 0.03, "LDA": 0.02}, "r²SCAN+rVV10": {"anions'_mean_travel_against_the_cations_A": 0.566, "effective_charge_of_an_anion_over_that_travel_e": -1.97, "images": {"charge_switched_uC_per_cm2": [0.0, 6.0, 11.2, 17.8, 27.1, 30.1, 35.6, 44.0, 58.9, 69.4, 77.4, 85.1, 91.4, 97.6, 103.8], "energy_meV_per_formula_unit": [0.0, 4.1, 12.0, 22.4, 28.5, 27.9, 24.6, 17.7, 16.3, 25.1, 28.8, 23.3, 12.1, 1.2, -3.6], "largest_force_left_eV_per_A": 0.07}}, "top": {"r²SCAN+rVV10": {"a_b_c_A": [5.281, 5.12, 5.12], "volume_per_cation_site_A3": 34.61, "by_element": {"La": {"coordination": 7.5, "bond_A": 2.401, "bader_charge_e": 2.16}, "Zr": {"coordination": 6.3, "bond_A": 2.138, "bader_charge_e": 2.69}, "Ta": {"coordination": 5.7, "bond_A": 2.003, "bader_charge_e": 3.02}, "O": {"coordination": 3.1, "bond_A": 2.135, "bader_charge_e": -1.34}}, "mean_anion_shifts_from_fluorite_A": {"tetragonal_along_a": 0.309, "polar_along_c": -0.132, "antipolar_along_c": 0.106}}, "gap_eV": {"r²SCAN+rVV10": 4.25, "HSE06": 5.39}}}, "across the cation planes": {"motion": "The threefold oxygens go on through a plane of cations, by the Pbcm structure. That moves charge the opposite way to the other two routes.", "barrier_meV_per_formula_unit": {"r²SCAN+rVV10": 118.8, "r²SCAN": 130.3, "PBEsol": 122.8, "LDA": 121.0, "HSE06": 150.3}, "polarisation_uC_per_cm2": {"r²SCAN+rVV10": 67.2, "r²SCAN": 68.9, "PBEsol": 67.3, "LDA": 67.1}, "steepest_slope_as_a_field_there_and_back_MV_per_cm": {"r²SCAN+rVV10": [13.5, 13.3], "r²SCAN": [14.4, 14.1], "PBEsol": [14.5, 14.3], "LDA": [14.5, 14.6]}, "reversed_state's_energy_meV_per_formula_unit": {"r²SCAN+rVV10": 0.1, "r²SCAN": 0.0, "PBEsol": -0.2, "LDA": -0.2}, "r²SCAN+rVV10": {"anions'_mean_travel_against_the_cations_A": 0.716, "effective_charge_of_an_anion_over_that_travel_e": -2.02, "images": {"charge_switched_uC_per_cm2": [0.0, 8.6, 19.1, 32.4, 48.3, 66.6, 84.5, 100.6, 114.3, 125.6, 134.4], "energy_meV_per_formula_unit": [0.0, 7.6, 32.3, 70.5, 105.3, 118.6, 105.9, 73.2, 34.9, 8.1, 0.1], "largest_force_left_eV_per_A": 0.04}}, "top": {"r²SCAN+rVV10": {"a_b_c_A": [5.303, 5.027, 5.06], "volume_per_cation_site_A3": 33.72, "by_element": {"La": {"coordination": 6.9, "bond_A": 2.397, "bader_charge_e": 2.14}, "Zr": {"coordination": 6.2, "bond_A": 2.134, "bader_charge_e": 2.67}, "Ta": {"coordination": 5.8, "bond_A": 1.996, "bader_charge_e": 3.01}, "O": {"coordination": 3.0, "bond_A": 2.119, "bader_charge_e": -1.33}}, "mean_anion_shifts_from_fluorite_A": {"tetragonal_along_a": 0.367, "polar_along_c": 0.628, "antipolar_along_c": 0.63}}, "gap_eV": {"r²SCAN+rVV10": 4.09, "HSE06": 5.14}}}}, "easiest_uniform_route": {"r²SCAN+rVV10": "by the tetragonal structure or with the layers changing roles (within 2 meV)", "r²SCAN": "by the tetragonal structure or with the layers changing roles (within 2 meV)", "PBEsol": "by the tetragonal structure or with the layers changing roles (within 2 meV)", "HSE06": "by the tetragonal structure or with the layers changing roles (within 2 meV)"}, "lowest_free_path_found": {"search": "PET-MAD relaxed 14 paths, towards 3 reversed states. The one that was kept, by its r²SCAN+rVV10 top, began as the route by the tetragonal structure, taken as a moving front. It has 3 high summits in PET-MAD, of which r²SCAN+rVV10 refined 1.", "barrier_meV_per_formula_unit": {"r²SCAN+rVV10": 23.3, "r²SCAN": 20.7, "PBEsol": 23.2, "LDA": 20.4, "HSE06": 22.1}, "note": "Its rows of oxygen are in step at its top, as at a saddle of uniform reversal, though a single atom can lead the motion there. That top is lower than the bands above found.", "r²SCAN+rVV10": {"barrier_eV_per_cell": 0.75, "rows_of_oxygen_at_the_top": {"under a fifth of the way": 2, "on their way": 6, "over four fifths of the way": 0}}, "top": {"r²SCAN+rVV10": {"a_b_c_A": [5.277, 5.119, 5.124], "volume_per_cation_site_A3": 34.6, "by_element": {"La": {"coordination": 7.5, "bond_A": 2.405, "bader_charge_e": 2.16}, "Zr": {"coordination": 6.4, "bond_A": 2.141, "bader_charge_e": 2.69}, "Ta": {"coordination": 5.1, "bond_A": 1.975, "bader_charge_e": 3.01}, "O": {"coordination": 3.1, "bond_A": 2.136, "bader_charge_e": -1.34}}, "mean_anion_shifts_from_fluorite_A": {"tetragonal_along_a": 0.31, "polar_along_c": 0.134, "antipolar_along_c": 0.109}}, "gap_eV": {"r²SCAN+rVV10": 4.27, "HSE06": 5.4}}}, "changes": {"from": "ZrO2, stress-free", "the barrier to uniform reversal by the tetragonal structure, in meV per formula unit": {"r²SCAN+rVV10": -13.4, "r²SCAN": -14.3, "PBEsol": -13.1, "HSE06": -13.8, "methods_agree_on_the_sign": "yes"}, "the barrier to uniform reversal with the layers changing roles, in meV per formula unit": "Not compared, as the two cases' bands pass by different structures halfway.", "the barrier to uniform reversal across the cation planes, in meV per formula unit": {"r²SCAN+rVV10": -10.3, "r²SCAN": -12.1, "PBEsol": -12.0, "LDA": -9.7, "HSE06": -13.5, "methods_agree_on_the_sign": "yes"}, "the barrier on the lowest free path found, in meV per formula unit": {"r²SCAN+rVV10": -18.9, "r²SCAN": -20.1, "PBEsol": -18.4, "LDA": -17.9, "HSE06": -18.8, "methods_agree_on_the_sign": "yes"}, "the polarisation that reverses by the tetragonal structure, in μC/cm²": {"r²SCAN+rVV10": -2.4, "r²SCAN": -2.8, "PBEsol": -2.6, "LDA": -2.5, "methods_agree_on_the_sign": "yes"}, "the polarisation that reverses across the cation planes, in μC/cm²": {"r²SCAN+rVV10": 0.7, "r²SCAN": 1.1, "PBEsol": 1.1, "LDA": 1.0, "methods_agree_on_the_sign": "yes"}}, "r²SCAN+rVV10_structure_at_the_top_by_the_tetragonal_structure": {"cell_A": [[10.563, 0.0, 0.0], [0.0, 10.244, 0.0], [0.0, 0.0, 10.236]], "fractional_positions": {"La": "0.0053 0.0013 0.0141; 0.5047 0.4945 0.5129", "Zr": "0.0081 0.0038 0.5108; 0.9930 0.2518 0.2630; 0.9969 0.2486 0.7576; 0.0032 0.5049 0.0088; 0.0077 0.5030 0.5108; 0.9936 0.7452 0.2622; 0.9902 0.7449 0.7573; 0.2442 0.0067 0.2583; 0.2429 0.0042 0.7565; 0.2613 0.2449 0.0021; 0.2582 0.2429 0.5076; 0.2406 0.5045 0.7617; 0.2635 0.7503 0.0148; 0.2558 0.7488 0.5085; 0.5085 0.0048 0.0127; 0.5067 0.9995 0.5088; 0.5008 0.2444 0.2610; 0.4935 0.2402 0.7612; 0.5043 0.5067 0.0105; 0.5023 0.7501 0.2575; 0.7440 0.0087 0.2609; 0.7487 0.9992 0.7626; 0.7573 0.2507 0.0095; 0.7611 0.2436 0.5168; 0.7416 0.5058 0.2567; 0.7464 0.5003 0.7623; 0.7568 0.7526 0.0099; 0.7597 0.7430 0.5051", "Ta": "0.2367 0.5021 0.2567; 0.4917 0.7475 0.7591", "O": "0.1510 0.1451 0.1456; 0.1051 0.1377 0.3897; 0.1466 0.1276 0.6333; 0.1213 0.1487 0.8802; 0.0805 0.4014 0.1662; 0.1665 0.3946 0.3977; 0.0952 0.3835 0.6492; 0.1639 0.3967 0.9109; 0.1552 0.6259 0.1396; 0.1029 0.6346 0.3883; 0.1460 0.6301 0.6361; 0.0982 0.6364 0.8891; 0.1101 0.8726 0.1708; 0.1698 0.8978 0.4179; 0.0841 0.8887 0.6614; 0.1753 0.8840 0.9025; 0.3963 0.1333 0.1336; 0.3564 0.0972 0.3929; 0.3960 0.1200 0.6344; 0.3605 0.1064 0.8876; 0.3273 0.3844 0.1505; 0.3999 0.3372 0.3971; 0.3407 0.3651 0.6560; 0.4157 0.3546 0.9096; 0.4014 0.6312 0.1350; 0.3401 0.6104 0.3753; 0.3910 0.6334 0.6515; 0.3503 0.6118 0.8927; 0.3538 0.8810 0.1461; 0.4194 0.8440 0.4134; 0.3385 0.8647 0.6566; 0.4238 0.8506 0.9024; 0.6436 0.1322 0.1365; 0.6037 0.1277 0.3865; 0.6479 0.1172 0.6346; 0.6049 0.1420 0.8925; 0.5787 0.3946 0.1630; 0.6713 0.3744 0.3972; 0.6072 0.3692 0.6719; 0.6671 0.4063 0.9229; 0.6479 0.6307 0.1305; 0.6170 0.6416 0.3792; 0.6490 0.6377 0.6483; 0.5934 0.6467 0.8860; 0.5977 0.8868 0.1541; 0.6656 0.8915 0.4094; 0.5791 0.8794 0.6651; 0.6625 0.9008 0.9125; 0.8831 0.1345 0.1474; 0.8552 0.1106 0.3938; 0.9006 0.1206 0.6371; 0.8506 0.1282 0.8788; 0.8379 0.3729 0.1523; 0.9192 0.3537 0.4152; 0.8467 0.3659 0.6558; 0.9149 0.3621 0.9052; 0.8985 0.6263 0.1345; 0.8578 0.6088 0.3870; 0.8962 0.6175 0.6353; 0.8488 0.6140 0.8906; 0.8445 0.8679 0.1567; 0.9178 0.8540 0.4098; 0.8337 0.8649 0.6478; 0.8953 0.8550 0.8895"}}, "notes_on_the_results": {"doubts": ["The free path reaches the same state as the route by the tetragonal structure over a lower top whose rows are also in step, so that band's barrier may be only an upper bound. The rest of the free path needn't be uniform, though."]}, "run_times": ["tighter r²SCAN+rVV10 relaxations of the phases in our DFT code, 12 runs (96 atoms): 57 to 202 s each on 8 vCPUs (AMD EPYC, Intel Xeon).", "one route's r²SCAN+rVV10 relaxations and elastic bands in our DFT code, with starts and steps from PET-MAD, 4 runs (96 atoms): 471 to 1,091 s each on 8 vCPUs (AMD EPYC, AMD EPYC 9755).", "a search for paths with PET-MAD, and its r²SCAN+rVV10 saddles in our DFT code, 2 runs (96 atoms): 997 to 1,423 s each on 16 vCPUs (AMD EPYC).", "r²SCAN+rVV10 single points in our DFT code, with a search for lower electronic states and Bader charges (96 atoms): 1,144 s on 8 vCPUs (AMD EPYC).", "the phases, bands and saddle relaxed again in r²SCAN, in our DFT code, with steps from PET-MAD (96 atoms): 1,461 s on 8 vCPUs (AMD EPYC).", "tighter r²SCAN relaxations of the phases in our DFT code (96 atoms): 309 s on 8 vCPUs (AMD EPYC 9755).", "r²SCAN single points in our DFT code, with a search for lower electronic states (96 atoms): 830 s on 8 vCPUs (AMD EPYC 9755).", "the phases, bands and saddle relaxed again in PBEsol, in our DFT code, with steps from PET-MAD (96 atoms): 1,076 s on 8 vCPUs (AMD EPYC).", "tighter PBEsol relaxations of the phases in our DFT code (96 atoms): 262 s on 8 vCPUs (AMD EPYC 9755).", "PBEsol single points in our DFT code, with a search for lower electronic states (96 atoms): 214 s on 8 vCPUs (AMD EPYC 9755).", "the phases, bands and saddle relaxed again in LDA, in our DFT code, with steps from PET-MAD (96 atoms): 1,283 s on 8 vCPUs (AMD EPYC).", "tighter LDA relaxations of the phases in our DFT code (96 atoms): 208 s on 8 vCPUs (AMD EPYC 9755).", "LDA single points in our DFT code, with a search for lower electronic states (96 atoms): 230 s on 8 vCPUs (AMD EPYC 9755).", "HSE06 single points in our DFT code, with a search for lower electronic states (96 atoms): 62 s on one H100.", "r²SCAN+rVV10 single points in our DFT code, with a search for lower electronic states and Berry phases (96 atoms): 1,825 s on 8 vCPUs (AMD EPYC).", "r²SCAN single points in our DFT code, with a search for lower electronic states and Berry phases (96 atoms): 2,615 s on 8 vCPUs (AMD EPYC 9755).", "PBEsol single points in our DFT code, with a search for lower electronic states and Berry phases (96 atoms): 779 s on 8 vCPUs (AMD EPYC 9755).", "LDA single points in our DFT code, with a search for lower electronic states and Berry phases (96 atoms): 507 s on 8 vCPUs (AMD EPYC 9755).", "r²SCAN+rVV10 single points in our DFT code, with a search for lower electronic states, 2 runs (96 atoms): 90 to 95 s each on 16 vCPUs (AMD EPYC)."]}